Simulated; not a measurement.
{"formula": "Ti5Co4Ga", "space_group": "P4/mmm", "property": "plasma frequency and Fermi velocity", "method": {"name": "r²SCAN", "program": "The DFT code and BoltzTraP2 26.3.1", "known_error": "In our tests on 28 metals, its plasma frequencies missed the measured ones by 13% in the median and were mostly too high, most of all in the magnets Fe and FeSn, at 1.7 and 2.6 times the measured."}, "notes": ["BoltzTraP2 interpolated the bands from 366 irreducible k-points. The sums over the Fermi surface are at 300 K, without spin–orbit coupling. The plasma frequency is Drude's, unscreened. All electrons are taken to have one mean free path λ, which isn't calculated. Correlations that make electrons heavier are left out.", "These are the figures of the magnetic order that is given, and can change much with that order.", "The remaining notes are on the crystal's structure and ground state.", "r²SCAN puts the magnetic metals Cr, Fe and Co too low in energy beside many of their compounds, so one that has been made can seem unstable, most of all where that element is among its competing phases.", "r²SCAN can give a metal moments that are too large, or that the real one lacks, and can choose the wrong order."], "values": {"plasma_frequency_eV": 2.74, "rms_fermi_velocity_1e5_m_per_s": 2.92, "resistivity_times_mean_free_path_1e-16_ohm_m2": 21.0, "lowest_plasma_frequency_eV": 1.89, "highest_plasma_frequency_eV": 3.08, "resistivity_times_mean_free_path_along_best_axis_1e-16_ohm_m2": 17.1, "resistivity_times_mean_free_path_along_worst_axis_1e-16_ohm_m2": 37.9, "spin_polarisation_of_current_percent": 51}, "structure": {"cell": {"a": 3, "c": 15.337}, "sites": [["Ti", "1a", 0, 0, 0], ["Ti", "2g", 0, 0, 0.1943], ["Ti", "2g", 0, 0, 0.3883], ["Co", "2h", 0.5, 0.5, 0.0963], ["Co", "2h", 0.5, 0.5, 0.2903], ["Ga", "1d", 0.5, 0.5, 0.5]], "relaxed_in": "r²SCAN", "starting_structure": "a calculated one from the Alexandria database"}, "ground_state": {"method": "r²SCAN", "program": "dft", "energy_above_hull_meV_per_atom": 23, "magnetic_order": "ferromagnetic"}, "notes_on_the_results": {"notes": ["The plasma frequency is 3.08 eV in the ab plane and 1.89 along c, with a root mean square of 2.74.", "The resistivity times λ is 17.1 × 10⁻¹⁶ Ω m² in the ab plane and 37.9 along c, with a harmonic mean of 21.0.", "The mean plasma frequency is 2.39 eV for the majority spin and 1.35 eV for the minority spin, which add in squares. In these sums the two spins have 0.36 and 0.11 states per eV and atom, with root-mean-square velocities of 2.90 and 3.02 × 10⁵ m/s. With one relaxation time, the current's spin polarisation is 51%, in favour of the majority spin."]}, "run_times": {"this_property": ["r²SCAN single point with band energies, 5 runs (10 atoms, 676 k-points, spin-polarised): from 18 s (bands at 63 k-points) to 32 s (bands at 320 k-points) on 16 vCPUs (AMD EPYC), summing to 2.2 min.", "BoltzTraP2, band interpolation and Boltzmann transport, 3 runs (10 atoms): from 5 s (12 bands, 63 irreducible k-points) to 6 s (15 bands, 366 irreducible k-points) on 4 vCPUs (AMD EPYC), summing to 16 s.", "Together these used 36 vCPU-minutes."]}}